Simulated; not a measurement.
{"formula": "Y2GaSi2", "space_group": "C2/m", "property": "plasma frequency and Fermi velocity", "method": {"name": "r²SCAN", "program": "The DFT code and BoltzTraP2 26.3.1", "known_error": "In our tests on 28 metals, its plasma frequencies missed the measured ones by 13% in the median and were mostly too high, most of all in the magnets Fe and FeSn, at 1.7 and 2.6 times the measured."}, "notes": ["BoltzTraP2 interpolated the bands from 2130 irreducible k-points. The sums over the Fermi surface are at 300 K, without spin–orbit coupling. The plasma frequency is Drude's, unscreened. All electrons are taken to have one mean free path λ, which isn't calculated. Correlations that make electrons heavier are left out."], "values": {"plasma_frequency_eV": 2.85, "rms_fermi_velocity_1e5_m_per_s": 4.13, "resistivity_times_mean_free_path_1e-16_ohm_m2": 27.3, "lowest_plasma_frequency_eV": 2.51, "highest_plasma_frequency_eV": 3.36, "resistivity_times_mean_free_path_along_best_axis_1e-16_ohm_m2": 19.5, "resistivity_times_mean_free_path_along_worst_axis_1e-16_ohm_m2": 36.0}, "structure": {"cell": {"a": 10.669, "b": 4.145, "c": 10.438, "beta": 116.76}, "sites": [["Y", "4i", 0.1034, 0, 0.4064], ["Y", "4i", 0.2943, 0, 0.8523], ["Ga", "4i", 0.4381, 0, 0.1924], ["Si", "4i", 0.0344, 0, 0.9101], ["Si", "4i", 0.3777, 0, 0.3911]], "relaxed_in": "r²SCAN", "starting_structure": "a calculated one from the Alexandria database"}, "ground_state": {"method": "r²SCAN", "program": "dft", "energy_above_hull_meV_per_atom": 47, "magnetic_order": "none"}, "notes_on_the_results": {"notes": ["The plasma frequency is 3.36 eV at 16° from c, 2.62 at 16° from the normal to the bc plane and 2.51 along b, with a root mean square of 2.85. On their own k-mesh, these sums have 0.38 states per eV and atom at the Fermi level.", "The resistivity times λ is 19.5 × 10⁻¹⁶ Ω m² at 14° from c, 32.4 at 14° from the normal to the bc plane and 36.0 along b, with a harmonic mean of 27.3."]}, "run_times": {"this_property": ["r²SCAN single point with band energies, 7 runs (10 atoms, 240 k-points): from 7 s (bands at 282 k-points) to 26 s (bands at 320 k-points) on 16 vCPUs, summing to 92 s.", "BoltzTraP2, band interpolation and Boltzmann transport, 4 runs (10 atoms, 5 bands): from 3 s (128 irreducible k-points) to 22 s (2,130 irreducible k-points) on 4 vCPUs (AMD EPYC), summing to 32 s.", "Together these used 27 vCPU-minutes."]}}